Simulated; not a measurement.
{"formula": "Na2Sn(BO3)2", "space_group": "R-3", "property": "Mössbauer parameters", "of": {"nucleus": "119Sn"}, "method": {"name": "r²SCAN", "program": "dft", "known_error": "In our tests its isomer shifts missed 27 measured ones by 0.12 mm/s on average, and its splittings were typically a quarter off, and too large for tin(II)."}, "notes": ["The parameters are for atoms at rest. Velocities are for the γ ray of 23.87 keV. The splitting has the sign of eQVzz, for the excited level's tabulated quadrupole moment Q of −132 mb (Stone, IAEA, INDC(NDS)-0833, 2021).", "The isomer shift is against CaSnO₃ or SnO₂, from the density at the nucleus by a straight line that is fitted to the measured shifts of 27 sites. How well it ranks similar crystals hasn't been tested.", "Spin–orbit coupling is left out, which can move the gradients at and beside Sn. In our tests it moved some heavy elements' by next to nothing, and Bi's in Bi₂Se₃ by over half.", "The remaining notes are on the crystal's structure and ground state.", "The gap in r²SCAN is typically 20 to 30% too narrow, by our tests."], "structure": {"cell": {"a": 4.972, "c": 16.571}, "sites": [["Na", "6c", 0, 0, 0.1933], ["Sn", "3a", 0, 0, 0], ["B", "6c", 0, 0, 0.4056], ["O", "18f", 0.0313, 0.4239, 0.2581]], "relaxed_in": "r²SCAN", "starting_structure": "a calculated one, made by putting other elements into a structure from the Materials Project or the Crystallography Open Database and relaxing it with the learned potential PET-OMat"}, "values": {"sites": {"Sn": {"isomer_shift_mm_per_s": -0.04, "quadrupole_splitting_mm_per_s": 0.09, "Vzz_1e21_V_per_m2": -1.06, "asymmetry": 0, "Vzz_axis": "along c"}}}, "ground_state": {"method": "r²SCAN", "program": "dft", "energy_above_hull_meV_per_atom": 0, "magnetic_order": "none"}, "notes_on_the_results": {"notes": ["By Löwdin's projections, Sn's valence shell holds 0.78 s and 1.42 p electrons, of which the p orbital along the axis of Vzz holds 0.50 electrons, and the two across it 0.46 each on average. These counts move charge from anions to cations, so they compare only between sites with like neighbours, and to about 0.03 electron. In our tests an imbalance of under 0.2 electron followed the gradient poorly. In a few test crystals an s electron was worth about +3.6 mm/s of shift, and a p electron −0.4."]}, "run_times": {"this_property": ["r²SCAN single point with electric field gradients (11 atoms, 400 k-points): 4 s on 4 vCPUs (AMD EPYC).", "r²SCAN single point (11 atoms, 400 k-points): 6 s on 4 vCPUs (AMD EPYC).", "Together these used 40 vCPU-seconds."]}}